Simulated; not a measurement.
{"formula": "ZnS", "space_group": "P3m1", "property": "spin–orbit splittings at the band edges", "method": {"name": "r²SCAN with spin–orbit coupling", "program": "dft", "known_error": "In our tests on 11 semiconductors with no atom heavier than tellurium, r²SCAN's split-off energies were typically 5% under the measured ones (in Carrier and Wei, arXiv:cond-mat/0403409), while its gaps are usually too narrow, and its spin splittings have had only one test against measurement (Sakano et al., arXiv:1205.3005)."}, "notes": ["The bands, and so the gap, were made self-consistent with spin–orbit coupling, with no atom moved.", "The remaining notes are on the crystal's structure and ground state.", "The gap in r²SCAN is typically 20 to 30% too narrow, by our tests."], "values": {"r²SCAN_gap_without_the_coupling_eV": 2.72, "r²SCAN_gap_with_the_coupling_eV": 2.71, "valence_top_at": "Γ", "conduction_bottom_at": "Γ", "valence_spin_splitting_meV": 0, "valence_spin_splitting_coefficient_α_eV_Å": "under 0.05", "conduction_spin_splitting_meV": 0, "conduction_spin_splitting_coefficient_α_eV_Å": "under 0.05"}, "measured": ["Measured on ZnS (phase not stated): band gap 3.7 eV (bulk).", "Measured on ZnS (sphalerite, F-43m): band gap 3.8 eV (p-type).", "Measured on ZnS (zincblende, F-43m): band gap 3.66 eV (300 K, direct)."], "structure": {"cell": {"a": 3.81, "c": 62.287}, "sites": [["Zn", "1a", 0, 0, 0], ["Zn", "1a", 0, 0, 0.1001], ["Zn", "1a", 0, 0, 0.2001], ["Zn", "1a", 0, 0, 0.3002], ["Zn", "1a", 0, 0, 0.45], ["Zn", "1a", 0, 0, 0.5501], ["Zn", "1a", 0, 0, 0.6502], ["Zn", "1a", 0, 0, 0.8], ["Zn", "1b", "1/3", "2/3", 0.05], ["Zn", "1b", "1/3", "2/3", 0.2501], ["Zn", "1b", "1/3", "2/3", 0.4001], ["Zn", "1b", "1/3", "2/3", 0.6001], ["Zn", "1b", "1/3", "2/3", 0.7501], ["Zn", "1b", "1/3", "2/3", 0.9], ["Zn", "1c", "2/3", "1/3", 0.1501], ["Zn", "1c", "2/3", "1/3", 0.3501], ["Zn", "1c", "2/3", "1/3", 0.5001], ["Zn", "1c", "2/3", "1/3", 0.7001], ["Zn", "1c", "2/3", "1/3", 0.85], ["Zn", "1c", "2/3", "1/3", 0.9501], ["S", "1a", 0, 0, 0.0626], ["S", "1a", 0, 0, 0.1627], ["S", "1a", 0, 0, 0.2627], ["S", "1a", 0, 0, 0.4126], ["S", "1a", 0, 0, 0.5126], ["S", "1a", 0, 0, 0.6127], ["S", "1a", 0, 0, 0.7626], ["S", "1a", 0, 0, 0.9625], ["S", "1b", "1/3", "2/3", 0.0125], ["S", "1b", "1/3", "2/3", 0.2126], ["S", "1b", "1/3", "2/3", 0.3626], ["S", "1b", "1/3", "2/3", 0.5626], ["S", "1b", "1/3", "2/3", 0.7126], ["S", "1b", "1/3", "2/3", 0.8625], ["S", "1c", "2/3", "1/3", 0.1126], ["S", "1c", "2/3", "1/3", 0.3127], ["S", "1c", "2/3", "1/3", 0.4625], ["S", "1c", "2/3", "1/3", 0.6626], ["S", "1c", "2/3", "1/3", 0.8125], ["S", "1c", "2/3", "1/3", 0.9126]], "relaxed_in": "r²SCAN", "starting_structure": "a calculated one from the Materials Project"}, "ground_state": {"method": "r²SCAN", "program": "dft", "energy_above_hull_meV_per_atom": 0, "magnetic_order": "none"}, "notes_on_the_results": {"notes": ["Without the coupling, the conduction edge at Γ has three levels within 199 meV. With it, the second pair of levels there lies 176 meV higher than the first, and the third 199 meV higher. The closest fit to one threefold level has a split-off energy of under 1 meV. That doesn't count as a value, since unrelated levels can fit so small an energy by chance.", "Without the coupling, the valence edge isn't a threefold level that lies clear of the other bands, so it gets no split-off energy.", "Spins at the valence edge: the band's two branches lie within 1 meV of each other. Near Γ they have no splitting that is linear in k, or one with a coefficient under 0.05 eV Å. The fit gives about 0.008, which is too small to be resolved here.", "Spins at the conduction edge: the band's two branches lie within 1 meV of each other. Near Γ they have no splitting that is linear in k, or one with a coefficient under 0.05 eV Å."]}, "run_times": {"this_property": ["r²SCAN+SOC single point with band energies (40 atoms, 36 k-points, with a search for the band edges over many further k-points): 3.6 min on 16 vCPUs (AMD EPYC)."]}}